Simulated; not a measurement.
{"material": "amorphous Ga₀.₆Ti₀.₄O₁.₇ on GaN", "family": "amorphous insulators on GaN and silicon carbide", "design": {"channel": "GaN", "host": "Ga", "guest": "Ti", "share": 0.4, "nitrogen": 0}, "what": "one cell of amorphous Ga₀.₆Ti₀.₄O₁.₇", "formula": "Ga26Ti17O73", "method": "Quenched from the melt with the learned potential PET-MAD, which also gave the vibrations, and relaxed with its cell in r²SCAN (our DFT code). The gap with vibrations is from one snapshot, so its difference from the gap at rest is noisy. A gap is at Γ. It passes over one filled level for every 20 anions, and up to as many empty ones that are spread over fewer than ten atoms. The optical permittivity is from r²SCAN in VASP.", "check_against_measurements": {"summary": "Barriers for holes were compared with 18 photoemission values from three groups, mostly of simple oxides on GaN. A change of insulator within one group's values was 0.63 eV off, against 1.03 eV for predicting no change, but among the metal oxides alone it was hardly better than predicting no change. Barriers for electrons failed the same check (1.6 eV off, no better than no change), and oxynitrides, the interface's own dipole and the other properties are unchecked.", "properties": {"barrier for holes": {"bar": "missed, with an error in a change of 0.63 eV, where 0.5 was allowed and predicting no change gives 1.03", "least_change_taken_as_resolved": "0.65 eV"}}, "failed": {"barrier for electrons": "an error in a change of 1.63 eV, against a bar of 0.50 and 1.60 for predicting no change"}}, "known_limit": "Against 12 measured cases on GaN and SiC, ten of this method's conduction edges were within about 0.8 eV, as often high as low. MgO's was about 3 eV too low, and that of an oxide of Al and Ti 1.5 eV too high. So a change in the barrier for electrons between insulators was no better than predicting none.", "caveats": ["By our own rule, a cell is partly crystallised if its cations' strongest Bragg peak is over half a perfect crystal's. Glassy ones have 0.15 to 0.4 of it, and some lie between.", "The hybrid's gaps of these glasses can miss those of real films by about 2 eV either way. Silica's is 9.9 eV against a measured 8.9 (Afanas'ev and Stesmans, 2000), and MgO's barriers on GaN are 2.3 eV for holes and 0.1 for electrons, against a measured 1.2 and 2.8 (Supardan and colleagues, 2019)."], "quench_ps": 14.7, "partly_crystallised": false, "density_g_cm3": 4.082, "optical_permittivity_zz": 3.696, "gap_ev": {"r2scan": 3.617, "hse06": 4.88, "dielectric_dependent_pbe0": 5.857, "dielectric_dependent_pbe0_with_vibrations": 5.643}, "cations": {"Ga": {"anions_around": 4.385, "median_bond_angstrom": 1.874}, "Ti": {"anions_around": 5.294, "median_bond_angstrom": 1.923}}, "largest_force_left_ev_angstrom": 0.053, "structure_from_learned_potential": {"lattice_angstrom": [[11.591, 0.0, 0.0], [0.0, 11.591, 0.0], [0.0, 0.0, 11.591]], "sites_fractional": [["O", 0.6923, 0.0633, 0.8258], ["O", 0.8463, 0.0962, 0.9779], ["O", 0.0192, 0.9923, 0.0767], ["O", 0.633, 0.3549, 0.9478], ["Ga", 0.3837, 0.5012, 0.1205], ["Ga", 0.8617, 0.0124, 0.1254], ["Ga", 0.9348, 0.2667, 0.0999], ["Ga", 0.9423, 0.8845, 0.4128], ["O", 0.0737, 0.7517, 0.7786], ["O", 0.6967, 0.5878, 0.9715], ["O", 0.6973, 0.9802, 0.1396], ["Ga", 0.2852, 0.6589, 0.574], ["O", 0.6456, 0.1872, 0.0793], ["O", 0.4908, 0.2541, 0.8017], ["Ga", 0.9425, 0.0476, 0.8593], ["Ti", 0.852, 0.1729, 0.374], ["Ga", 0.5883, 0.3328, 0.125], ["O", 0.9249, 0.4031, 0.1742], ["O", 0.3203, 0.0473, 0.5245], ["Ga", 0.9934, 0.8613, 0.6903], ["O", 0.9018, 0.8654, 0.1905], ["Ga", 0.0783, 0.5969, 0.7446], ["O", 0.4533, 0.8776, 0.5535], ["Ga", 0.3811, 0.7322, 0.9661], ["O", 0.6414, 0.7152, 0.6964], ["O", 0.7368, 0.2616, 0.7703], ["Ga", 0.787, 0.7628, 0.2328], ["O", 0.8445, 0.3125, 0.9691], ["O", 0.2509, 0.6554, 0.9197], ["O", 0.8949, 0.3666, 0.6161], ["O", 0.1308, 0.9483, 0.6966], ["O", 0.2987, 0.8764, 0.9162], ["O", 0.7832, 0.1656, 0.5419], ["Ga", 0.8566, 0.2222, 0.6699], ["O", 0.5302, 0.4793, 0.4308], ["O", 0.4424, 0.8197, 0.0889], ["O", 0.2151, 0.5549, 0.6714], ["O", 0.808, 0.7951, 0.3891], ["O", 0.9276, 0.4907, 0.4069], ["Ga", 0.7649, 0.4458, 0.927], ["Ti", 0.2078, 0.509, 0.9414], ["Ti", 0.7195, 0.1955, 0.9323], ["O", 0.4896, 0.7211, 0.8442], ["Ti", 0.6943, 0.92, 0.7792], ["O", 0.6805, 0.8395, 0.916], ["O", 0.763, 0.3315, 0.3587], ["O", 0.1006, 0.0593, 0.8894], ["O", 0.6709, 0.4611, 0.1736], ["Ti", 0.4682, 0.38, 0.8853], ["O", 0.2974, 0.1274, 0.9909], ["Ti", 0.1546, 0.096, 0.0412], ["Ga", 0.6125, 0.3435, 0.4047], ["Ti", 0.2409, 0.3833, 0.6628], ["O", 0.653, 0.7519, 0.1479], ["O", 0.2105, 0.7884, 0.5088], ["O", 0.3809, 0.3743, 0.6087], ["O", 0.475, 0.0227, 0.2229], ["O", 0.828, 0.6132, 0.2344], ["Ti", 0.1864, 0.7268, 0.346], ["Ga", 0.3603, 0.9168, 0.1882], ["O", 0.5368, 0.4934, 0.7747], ["Ti", 0.6023, 0.1005, 0.2263], ["O", 0.3324, 0.0525, 0.7586], ["Ga", 0.6071, 0.6018, 0.1134], ["O", 0.3144, 0.4189, 0.8552], ["O", 0.866, 0.1566, 0.2047], ["O", 0.3221, 0.7669, 0.7021], ["O", 0.7114, 0.9043, 0.5909], ["Ti", 0.4289, 0.0238, 0.6336], ["O", 0.4494, 0.6277, 0.5839], ["O", 0.217, 0.979, 0.1538], ["O", 0.8987, 0.0314, 0.4045], ["Ga", 0.935, 0.6454, 0.4837], ["Ga", 0.2112, 0.8358, 0.7916], ["O", 0.8771, 0.9188, 0.7843], ["O", 0.6162, 0.3545, 0.5743], ["Ga", 0.8289, 0.5107, 0.6475], ["O", 0.9699, 0.1387, 0.7316], ["O", 0.5182, 0.9987, 0.9752], ["O", 0.306, 0.6207, 0.406], ["O", 0.5804, 0.724, 0.4146], ["Ga", 0.1616, 0.1003, 0.7444], ["Ga", 0.315, 0.9015, 0.4673], ["Ti", 0.8275, 0.4652, 0.2687], ["Ga", 0.5027, 0.4734, 0.6022], ["Ga", 0.6863, 0.0422, 0.519], ["Ga", 0.7022, 0.7572, 0.513], ["O", 0.1905, 0.2476, 0.7125], ["O", 0.9824, 0.2485, 0.4137], ["O", 0.4708, 0.5909, 0.0143], ["Ti", 0.482, 0.7764, 0.6854], ["Ga", 0.3771, 0.0195, 0.911], ["O", 0.0559, 0.666, 0.3868], ["O", 0.6759, 0.0799, 0.3646], ["Ti", 0.6177, 0.6237, 0.8304], ["O", 0.5291, 0.9219, 0.743], ["O", 0.0856, 0.8868, 0.3415], ["O", 0.5549, 0.2609, 0.2747], ["O", 0.0826, 0.2265, 0.0761], ["O", 0.5595, 0.1138, 0.5992], ["Ga", 0.6006, 0.2435, 0.6865], ["Ti", 0.0014, 0.3811, 0.4916], ["O", 0.1593, 0.7489, 0.184], ["O", 0.78, 0.6152, 0.5344], ["O", 0.4711, 0.5785, 0.2311], ["Ti", 0.4711, 0.6192, 0.3853], ["O", 0.0688, 0.5016, 0.8682], ["O", 0.7689, 0.5253, 0.7877], ["Ti", 0.5989, 0.8884, 0.046], ["Ti", 0.0818, 0.8824, 0.1837], ["O", 0.9514, 0.8054, 0.5519], ["O", 0.9774, 0.5729, 0.6261], ["O", 0.3294, 0.8423, 0.3231], ["O", 0.2328, 0.4886, 0.0941], ["O", 0.4459, 0.3646, 0.0591], ["O", 0.1476, 0.3912, 0.5313]]}, "structure_after_r2scan": {"lattice_angstrom": [[11.597, 0.18, -0.085], [0.18, 11.662, -0.19], [-0.085, -0.19, 11.421]], "sites_fractional": [["O", 0.6875, 0.0702, 0.8245], ["O", 0.8483, 0.0968, 0.9792], ["O", 0.0174, 0.9794, 0.0702], ["O", 0.6327, 0.3567, 0.9514], ["Ga", 0.3825, 0.5036, 0.1218], ["Ga", 0.8628, 0.0071, 0.1244], ["Ga", 0.9296, 0.2592, 0.1032], ["Ga", 0.9353, 0.8798, 0.3952], ["O", 0.0773, 0.7663, 0.7744], ["O", 0.6945, 0.583, 0.9707], ["O", 0.7, 0.9772, 0.137], ["Ga", 0.2832, 0.658, 0.5769], ["O", 0.6456, 0.1857, 0.0772], ["O", 0.4918, 0.2583, 0.8012], ["Ga", 0.947, 0.0471, 0.8611], ["Ti", 0.854, 0.1701, 0.3773], ["Ga", 0.5893, 0.333, 0.126], ["O", 0.9211, 0.3975, 0.1789], ["O", 0.3182, 0.0486, 0.5225], ["Ga", 0.9941, 0.8675, 0.6773], ["O", 0.9037, 0.8638, 0.2012], ["Ga", 0.0835, 0.61, 0.7518], ["O", 0.4429, 0.8758, 0.5576], ["Ga", 0.3793, 0.7339, 0.9635], ["O", 0.6382, 0.7098, 0.6918], ["O", 0.7367, 0.2663, 0.772], ["Ga", 0.7846, 0.7614, 0.2295], ["O", 0.8453, 0.3098, 0.9691], ["O", 0.2494, 0.6565, 0.9237], ["O", 0.9022, 0.3691, 0.6188], ["O", 0.1284, 0.9563, 0.6822], ["O", 0.2968, 0.8799, 0.9165], ["O", 0.7836, 0.1671, 0.5464], ["Ga", 0.8594, 0.23, 0.6737], ["O", 0.5294, 0.4777, 0.4285], ["O", 0.4442, 0.8191, 0.0881], ["O", 0.2158, 0.5572, 0.6742], ["O", 0.7884, 0.8125, 0.3837], ["O", 0.9337, 0.4857, 0.411], ["Ga", 0.7634, 0.4402, 0.9207], ["Ti", 0.2055, 0.5144, 0.9452], ["Ti", 0.7194, 0.196, 0.9319], ["O", 0.496, 0.7273, 0.85], ["Ti", 0.6961, 0.925, 0.7769], ["O", 0.6913, 0.8447, 0.9124], ["O", 0.7662, 0.3314, 0.3628], ["O", 0.1058, 0.0538, 0.8878], ["O", 0.669, 0.4618, 0.1785], ["Ti", 0.4672, 0.3859, 0.8869], ["O", 0.2957, 0.1259, 0.0011], ["Ti", 0.1561, 0.0877, 0.0457], ["Ga", 0.6146, 0.3414, 0.4047], ["Ti", 0.2422, 0.3853, 0.6666], ["O", 0.6529, 0.7488, 0.1408], ["O", 0.2057, 0.7854, 0.5093], ["O", 0.3803, 0.3734, 0.6087], ["O", 0.4778, 0.0202, 0.2272], ["O", 0.8274, 0.613, 0.2449], ["Ti", 0.1861, 0.7209, 0.3424], ["Ga", 0.3654, 0.9133, 0.1955], ["O", 0.5341, 0.4942, 0.7737], ["Ti", 0.6025, 0.0992, 0.2245], ["O", 0.329, 0.0514, 0.7591], ["Ga", 0.603, 0.5996, 0.1128], ["O", 0.3111, 0.4215, 0.8541], ["O", 0.8654, 0.1509, 0.2073], ["O", 0.3223, 0.7655, 0.7063], ["O", 0.7101, 0.9053, 0.5936], ["Ti", 0.4282, 0.0264, 0.6331], ["O", 0.4461, 0.6257, 0.5838], ["O", 0.2185, 0.974, 0.1588], ["O", 0.9003, 0.0295, 0.411], ["Ga", 0.9456, 0.6418, 0.4843], ["Ga", 0.2113, 0.8529, 0.7837], ["O", 0.8784, 0.9267, 0.7754], ["O", 0.6135, 0.3511, 0.5735], ["Ga", 0.8357, 0.5169, 0.6444], ["O", 0.9731, 0.1445, 0.7381], ["O", 0.5174, 0.9958, 0.9757], ["O", 0.3031, 0.616, 0.4045], ["O", 0.5764, 0.7209, 0.4206], ["Ga", 0.1521, 0.108, 0.741], ["Ga", 0.3029, 0.9005, 0.4708], ["Ti", 0.8244, 0.4646, 0.2742], ["Ga", 0.4994, 0.4715, 0.6007], ["Ga", 0.692, 0.0419, 0.5184], ["Ga", 0.7038, 0.7585, 0.5104], ["O", 0.1899, 0.2514, 0.7132], ["O", 0.988, 0.2388, 0.4141], ["O", 0.4669, 0.5839, 0.0097], ["Ti", 0.4819, 0.7779, 0.6871], ["Ga", 0.3753, 0.0194, 0.9128], ["O", 0.0553, 0.661, 0.3758], ["O", 0.6791, 0.082, 0.3635], ["Ti", 0.619, 0.6202, 0.8268], ["O", 0.5312, 0.9231, 0.743], ["O", 0.0883, 0.8824, 0.3407], ["O", 0.5569, 0.2608, 0.2727], ["O", 0.0782, 0.2149, 0.0862], ["O", 0.5602, 0.111, 0.5978], ["Ga", 0.6009, 0.2424, 0.6848], ["Ti", 0.0066, 0.3731, 0.491], ["O", 0.1638, 0.7433, 0.1775], ["O", 0.7877, 0.6194, 0.5283], ["O", 0.4708, 0.5848, 0.2299], ["Ti", 0.4692, 0.619, 0.3894], ["O", 0.0657, 0.5134, 0.8713], ["O", 0.767, 0.5219, 0.7827], ["Ti", 0.6014, 0.8855, 0.0422], ["Ti", 0.0884, 0.8786, 0.1808], ["O", 0.9506, 0.8041, 0.5387], ["O", 0.9797, 0.5818, 0.6334], ["O", 0.3297, 0.8362, 0.3257], ["O", 0.2308, 0.492, 0.0995], ["O", 0.4449, 0.3651, 0.0593], ["O", 0.1518, 0.3924, 0.5298]]}, "run_times": ["r²SCAN and HSE06 on the channel's crystal in our DFT code (4 atoms): 11 s on 16 vCPUs (Intel Xeon).", "melt, quench and vibrations of the glass with PET-MAD, 6 runs (116 atoms): 2,229 to 3,043 s each on 4 vCPUs (AMD EPYC).", "r²SCAN relaxation of the glass in our DFT code, 6 runs (116 atoms): 221 to 448 s each on 16 vCPUs (AMD EPYC).", "levels of the glass in our DFT code, once with HSE06 and twice with dielectric-dependent PBE0, 6 runs (116 atoms): 527 to 951 s each on 16 vCPUs (AMD EPYC, Intel Xeon).", "melt and quench of the insulator on the channel with PET-MAD, 10 runs (293 atoms): 1,078 to 2,551 s each on 16 vCPUs (AMD EPYC, Intel Xeon).", "r²SCAN relaxation of the stack in our DFT code, 10 runs (383 atoms): 368 to 882 s each on 16 vCPUs (AMD EPYC, Intel Xeon)."]}